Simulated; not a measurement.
{"series": "The residual resistivity of W (bcc) with Pt on sites of W", "what_changes": "their number", "about": "These values are gathered from the members' own records, and the series may have further members that aren't given here. A pair of members is compared in the methods that have both. The methods disagree on it if two put it in opposite orders, each by more than any stated margin, and it's otherwise too close to tell if one is within that margin. Signs are counted likewise. A percentage is null where the mean size is within the margin. Agreement between methods doesn't show that they're right.", "quantities": [{"quantity": "the residual resistivity, in µΩ·cm", "methods_and_checks": ["The Kubo–Greenwood formula on plane-wave DFT in VASP, with our own extrapolation from an added scattering rate η to none, in three random supercells of about 200 sites, with their atoms at rest after relaxations by a learned potential and then PBEsol. The cells' scatter leaves a value unsure by several per cent or more, in all the methods alike, so close members' order is unsure. We didn't calculate whether a crystal would hold so much disorder. We compared about 680 of our results with about 3 defects for each 100 sites, in PBEsol, with the dilute limit by another method and program, which they needn't match exactly. In hosts with ample carriers, about 530 defects with no spin gave a median of 0.99 times that limit, with four fifths between 0.78 and 1.22 times, and all between 0.3 and 2.5. Another 70 weak scatterers, whose limit is under 5 µΩ·cm, gave 0.8 to 2.3 times, and 34 that were run with spin 0.2 to 1.9. In semimetals and other hosts with few carriers, 46 gave 0.1 to 3.3 times. That leaves out the cases that we call unresolved and ten whose guests lay in another place, and no larger amount was compared. The functionals share these errors, so their spread is no bound on them. This method narrowly passed its lab check on crystals. r²SCAN (or PBEsol, for three with moments) was off by a factor of 1.32 on average, where our limit for passing is 1.35, against the measured residual resistivities of 21 crystals with 2 to 26% of vacancies or solutes. It gave 0.6 to 1.3 times the measured value, but 3.5 times for one nitride whose perfect crystal is unstable. It put in the right order all ten pairs that differ only in amount, and whose measured values differ by over 20%. None had interstitials or exchanged atoms, and none was of NiAl, TiN, Ru, Mo, Rh or Ir."], "members": [{"member": "3.0 for each 100 of all its sites", "r²SCAN": 23.8, "PBEsol": 23.0, "LDA": 21.5}, {"member": "12.0 for each 100 of all its sites", "r²SCAN": 70.3, "PBEsol": 66.8, "LDA": 63.8}], "agreement": {"margin": 2.0, "all methods": {"on_each_member's_sign": {"agree": 2, "disagree": 0}, "on_each_pair's_order": {"agree": 1, "disagree": 0}}, "PBEsol against r²SCAN": {"on_each_member's_sign": {"agree": 2, "disagree": 0}, "on_each_pair's_order": {"agree": 1, "disagree": 0}, "mean_difference": -2.15, "mean_absolute_difference_as_percent_of_the_mean_size": 4.6, "mean_absolute_difference_in_changes_between_members_as_percent_of_their_mean_size": 5.8}, "LDA against r²SCAN": {"on_each_member's_sign": {"agree": 2, "disagree": 0}, "on_each_pair's_order": {"agree": 1, "disagree": 0}, "mean_difference": -4.4, "mean_absolute_difference_as_percent_of_the_mean_size": 9.4, "mean_absolute_difference_in_changes_between_members_as_percent_of_their_mean_size": 9.0}}}]}